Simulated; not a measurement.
{"series": "A molecule breaks one of a surface atom's bonds (the etchant: H₂O; the surface: Si(100)-(2×1), with one H on each dimer atom; the site: 1; the bond: to *Si (a back bond); the atom's end groups: (OH)₃; the atom's bonds to the solid: 1; the earlier steps: 2 × H₂O)", "what_changes": "the proton's relay", "about": "These values are gathered from the members' own records, and the series may have further members that aren't given here. A pair of members is compared in the methods that have both. The methods disagree on it if two put it in opposite orders, each by more than any stated margin, and it's otherwise too close to tell if one is within that margin. Signs are counted likewise. A percentage is null where the mean size is within the margin. Agreement between methods doesn't show that they're right.", "quantities": [{"quantity": "the barrier from the lowest earlier minimum on the surface to the saddle, in eV", "methods_and_checks": ["Plane-wave PAW DFT on slabs in the DFT code, with no zero-point terms. A learned potential proposed the structures, r²SCAN+rVV10 converged them, and any other method is a single point on those. Where 17 saddles from the same search were set against experiments, mostly for small molecules on silicon and metals, r²SCAN+rVV10's energy from the gas was off by 0.38 eV on average (70% of their mean size), and too low in 16. Against seven measured activation energies of eliminations from silanes, halodisilanes and germanes in the gas, r²SCAN+rVV10 with zero-point terms was off by 0.18 eV on average (8%), and missed our mark on the changes between like reactions (0.28 eV off, or about 100% of their mean size). On those molecules ωB97M-V (7%) and CCSD(T) (5%) met our marks. The highest step of one atom's removal didn't predict the measured activation energies of eight whole etches of Si and SiO₂, and missed our mark. Three of those, all by halogens or their atoms, had a stage for which no path to a stable product was found, and the other five were off by 0.8 eV on average (about 80%). RPBE has no dispersion term, so can put a state that dispersion binds, as it does a large adsorbed molecule, far too high. The methods' agreement is therefore also counted without it. A value “on a cluster” is a hybrid's on the slab, corrected to the named method on a cluster that is cut from it, and so isn't independent of that hybrid's."], "members": [{"member": "H₂O", "note": "Its own record lists a doubt. Its saddle is very loose, or another motion's. Earlier steps left its group in a pit, and the value includes the relief of any strain there.", "r²SCAN+rVV10": 1.13, "CCSD(T) on a cluster": 1.39, "HSE06-D3(BJ)": 1.21, "rev-vdW-DF2": 1.22, "RPBE": 1.2, "ωB97M-V": 1.28}, {"member": "NH₃", "note": "Its own record lists a doubt. Earlier steps left its group in a pit, and the value includes the relief of any strain there.", "r²SCAN+rVV10": 0.53, "CCSD(T) on a cluster": 0.71, "HSE06-D3(BJ)": 0.66, "rev-vdW-DF2": 0.65, "RPBE": 0.92, "ωB97M-V": 0.63}, {"member": "none", "note": "Its own record lists a doubt. Earlier steps left its group in a pit, and the value includes the relief of any strain there.", "r²SCAN+rVV10": 1.38, "CCSD(T) on a cluster": 1.59, "HSE06-D3(BJ)": 1.39, "rev-vdW-DF2": 1.39, "RPBE": 1.43, "ωB97M-V": 1.51}], "agreement": {"margin": 0.03, "all methods but CCSD(T) on a cluster and RPBE": {"on_each_member's_sign": {"agree": 3, "disagree": 0}, "on_each_pair's_order": {"agree": 3, "disagree": 0}}, "all methods": {"on_each_member's_sign": {"agree": 3, "disagree": 0}, "on_each_pair's_order": {"agree": 3, "disagree": 0}}, "HSE06-D3(BJ) against r²SCAN+rVV10": {"on_each_member's_sign": {"agree": 3, "disagree": 0}, "on_each_pair's_order": {"agree": 3, "disagree": 0}, "mean_difference": 0.0733, "mean_absolute_difference_as_percent_of_the_mean_size": 7.2, "mean_absolute_difference_in_changes_between_members_as_percent_of_their_mean_size": 14.1}, "rev-vdW-DF2 against r²SCAN+rVV10": {"on_each_member's_sign": {"agree": 3, "disagree": 0}, "on_each_pair's_order": {"agree": 3, "disagree": 0}, "mean_difference": 0.0733, "mean_absolute_difference_as_percent_of_the_mean_size": 7.2, "mean_absolute_difference_in_changes_between_members_as_percent_of_their_mean_size": 12.9}, "ωB97M-V against r²SCAN+rVV10": {"on_each_member's_sign": {"agree": 3, "disagree": 0}, "on_each_pair's_order": {"agree": 3, "disagree": 0}, "mean_difference": 0.127, "mean_absolute_difference_as_percent_of_the_mean_size": 12.5, "mean_absolute_difference_in_changes_between_members_as_percent_of_their_mean_size": 5.9}, "CCSD(T) on a cluster against r²SCAN+rVV10": {"on_each_member's_sign": {"agree": 3, "disagree": 0}, "on_each_pair's_order": {"agree": 3, "disagree": 0}, "mean_difference": 0.217, "mean_absolute_difference_as_percent_of_the_mean_size": 21.4, "mean_absolute_difference_in_changes_between_members_as_percent_of_their_mean_size": 9.4}, "RPBE against r²SCAN+rVV10": {"on_each_member's_sign": {"agree": 3, "disagree": 0}, "on_each_pair's_order": {"agree": 3, "disagree": 0}, "mean_difference": 0.17, "mean_absolute_difference_as_percent_of_the_mean_size": 16.8, "mean_absolute_difference_in_changes_between_members_as_percent_of_their_mean_size": 40.0}}}, {"quantity": "the largest rise on the whole way from the reactants to the products, any desorption included, in eV", "methods_and_checks": ["Plane-wave PAW DFT on slabs in the DFT code, with no zero-point terms. A learned potential proposed the structures, r²SCAN+rVV10 converged them, and any other method is a single point on those. Where 17 saddles from the same search were set against experiments, mostly for small molecules on silicon and metals, r²SCAN+rVV10's energy from the gas was off by 0.38 eV on average (70% of their mean size), and too low in 16. Against seven measured activation energies of eliminations from silanes, halodisilanes and germanes in the gas, r²SCAN+rVV10 with zero-point terms was off by 0.18 eV on average (8%), and missed our mark on the changes between like reactions (0.28 eV off, or about 100% of their mean size). On those molecules ωB97M-V (7%) and CCSD(T) (5%) met our marks. The highest step of one atom's removal didn't predict the measured activation energies of eight whole etches of Si and SiO₂, and missed our mark. Three of those, all by halogens or their atoms, had a stage for which no path to a stable product was found, and the other five were off by 0.8 eV on average (about 80%). RPBE has no dispersion term, so can put a state that dispersion binds, as it does a large adsorbed molecule, far too high. The methods' agreement is therefore also counted without it. A value “on a cluster” is a hybrid's on the slab, corrected to the named method on a cluster that is cut from it, and so isn't independent of that hybrid's."], "members": [{"member": "H₂O", "note": "Its own record lists a doubt. Its saddle is very loose, or another motion's. Earlier steps left its group in a pit, and the value includes the relief of any strain there.", "r²SCAN+rVV10": 1.13, "CCSD(T) on a cluster": 1.39, "HSE06-D3(BJ)": 1.21, "rev-vdW-DF2": 1.22, "RPBE": 1.2, "ωB97M-V": 1.28}, {"member": "NH₃", "note": "Its own record lists a doubt. Earlier steps left its group in a pit, and the value includes the relief of any strain there. It includes the relay's own desorption.", "r²SCAN+rVV10": 0.66, "CCSD(T) on a cluster": 0.71, "HSE06-D3(BJ)": 0.7, "rev-vdW-DF2": 0.65, "RPBE": 0.92, "ωB97M-V": 0.71}, {"member": "none", "note": "Its own record lists a doubt. Earlier steps left its group in a pit, and the value includes the relief of any strain there.", "r²SCAN+rVV10": 1.38, "CCSD(T) on a cluster": 1.59, "HSE06-D3(BJ)": 1.39, "rev-vdW-DF2": 1.39, "RPBE": 1.43, "ωB97M-V": 1.51}], "agreement": {"margin": 0.03, "all methods but CCSD(T) on a cluster and RPBE": {"on_each_member's_sign": {"agree": 3, "disagree": 0}, "on_each_pair's_order": {"agree": 3, "disagree": 0}}, "all methods": {"on_each_member's_sign": {"agree": 3, "disagree": 0}, "on_each_pair's_order": {"agree": 3, "disagree": 0}}, "HSE06-D3(BJ) against r²SCAN+rVV10": {"on_each_member's_sign": {"agree": 3, "disagree": 0}, "on_each_pair's_order": {"agree": 3, "disagree": 0}, "mean_difference": 0.0433, "mean_absolute_difference_as_percent_of_the_mean_size": 4.1, "mean_absolute_difference_in_changes_between_members_as_percent_of_their_mean_size": 9.7}, "rev-vdW-DF2 against r²SCAN+rVV10": {"on_each_member's_sign": {"agree": 3, "disagree": 0}, "on_each_pair's_order": {"agree": 3, "disagree": 0}, "mean_difference": 0.03, "mean_absolute_difference_as_percent_of_the_mean_size": 3.5, "mean_absolute_difference_in_changes_between_members_as_percent_of_their_mean_size": 13.9}, "ωB97M-V against r²SCAN+rVV10": {"on_each_member's_sign": {"agree": 3, "disagree": 0}, "on_each_pair's_order": {"agree": 3, "disagree": 0}, "mean_difference": 0.11, "mean_absolute_difference_as_percent_of_the_mean_size": 10.4, "mean_absolute_difference_in_changes_between_members_as_percent_of_their_mean_size": 13.9}, "CCSD(T) on a cluster against r²SCAN+rVV10": {"on_each_member's_sign": {"agree": 3, "disagree": 0}, "on_each_pair's_order": {"agree": 3, "disagree": 0}, "mean_difference": 0.173, "mean_absolute_difference_as_percent_of_the_mean_size": 16.4, "mean_absolute_difference_in_changes_between_members_as_percent_of_their_mean_size": 29.2}, "RPBE against r²SCAN+rVV10": {"on_each_member's_sign": {"agree": 3, "disagree": 0}, "on_each_pair's_order": {"agree": 3, "disagree": 0}, "mean_difference": 0.127, "mean_absolute_difference_as_percent_of_the_mean_size": 12.0, "mean_absolute_difference_in_changes_between_members_as_percent_of_their_mean_size": 29.2}}}, {"quantity": "the saddle's energy from the gas, in eV", "methods_and_checks": ["Plane-wave PAW DFT on slabs in the DFT code, with no zero-point terms. A learned potential proposed the structures, r²SCAN+rVV10 converged them, and any other method is a single point on those. Where 17 saddles from the same search were set against experiments, mostly for small molecules on silicon and metals, r²SCAN+rVV10's energy from the gas was off by 0.38 eV on average (70% of their mean size), and too low in 16. Against seven measured activation energies of eliminations from silanes, halodisilanes and germanes in the gas, r²SCAN+rVV10 with zero-point terms was off by 0.18 eV on average (8%), and missed our mark on the changes between like reactions (0.28 eV off, or about 100% of their mean size). On those molecules ωB97M-V (7%) and CCSD(T) (5%) met our marks. The highest step of one atom's removal didn't predict the measured activation energies of eight whole etches of Si and SiO₂, and missed our mark. Three of those, all by halogens or their atoms, had a stage for which no path to a stable product was found, and the other five were off by 0.8 eV on average (about 80%). RPBE has no dispersion term, so can put a state that dispersion binds, as it does a large adsorbed molecule, far too high. The methods' agreement is therefore also counted without it. A value “on a cluster” is a hybrid's on the slab, corrected to the named method on a cluster that is cut from it, and so isn't independent of that hybrid's."], "members": [{"member": "H₂O", "note": "Its own record lists a doubt. Its saddle is very loose, or another motion's. Earlier steps left its group in a pit, and the value includes the relief of any strain there.", "r²SCAN+rVV10": 0.11, "CCSD(T) on a cluster": 0.45, "HSE06-D3(BJ)": 0.23, "rev-vdW-DF2": 0.24, "RPBE": 0.75, "ωB97M-V": 0.33}, {"member": "NH₃", "note": "Its own record lists a doubt. Earlier steps left its group in a pit, and the value includes the relief of any strain there.", "r²SCAN+rVV10": -0.47, "CCSD(T) on a cluster": -0.21, "HSE06-D3(BJ)": -0.33, "rev-vdW-DF2": -0.34, "RPBE": 0.47, "ωB97M-V": -0.29}, {"member": "none", "note": "Its own record lists a doubt. Earlier steps left its group in a pit, and the value includes the relief of any strain there.", "r²SCAN+rVV10": 0.91, "CCSD(T) on a cluster": 1.17, "HSE06-D3(BJ)": 0.96, "rev-vdW-DF2": 0.98, "RPBE": 1.27, "ωB97M-V": 1.07}], "agreement": {"margin": 0.03, "all methods but CCSD(T) on a cluster and RPBE": {"on_each_member's_sign": {"agree": 3, "disagree": 0}, "on_each_pair's_order": {"agree": 3, "disagree": 0}}, "all methods": {"on_each_member's_sign": {"agree": 2, "disagree": 1}, "on_each_pair's_order": {"agree": 3, "disagree": 0}}, "HSE06-D3(BJ) against r²SCAN+rVV10": {"on_each_member's_sign": {"agree": 3, "disagree": 0}, "on_each_pair's_order": {"agree": 3, "disagree": 0}, "mean_difference": 0.103, "mean_absolute_difference_as_percent_of_the_mean_size": 20.8, "mean_absolute_difference_in_changes_between_members_as_percent_of_their_mean_size": 6.5}, "rev-vdW-DF2 against r²SCAN+rVV10": {"on_each_member's_sign": {"agree": 3, "disagree": 0}, "on_each_pair's_order": {"agree": 3, "disagree": 0}, "mean_difference": 0.11, "mean_absolute_difference_as_percent_of_the_mean_size": 22.1, "mean_absolute_difference_in_changes_between_members_as_percent_of_their_mean_size": 4.3}, "ωB97M-V against r²SCAN+rVV10": {"on_each_member's_sign": {"agree": 3, "disagree": 0}, "on_each_pair's_order": {"agree": 3, "disagree": 0}, "mean_difference": 0.187, "mean_absolute_difference_as_percent_of_the_mean_size": 37.6, "mean_absolute_difference_in_changes_between_members_as_percent_of_their_mean_size": 4.3}, "CCSD(T) on a cluster against r²SCAN+rVV10": {"on_each_member's_sign": {"agree": 3, "disagree": 0}, "on_each_pair's_order": {"agree": 3, "disagree": 0}, "mean_difference": 0.287, "mean_absolute_difference_as_percent_of_the_mean_size": 57.7, "mean_absolute_difference_in_changes_between_members_as_percent_of_their_mean_size": 5.8}, "RPBE against r²SCAN+rVV10": {"on_each_member's_sign": {"agree": 2, "disagree": 1}, "on_each_pair's_order": {"agree": 3, "disagree": 0}, "mean_difference": 0.647, "mean_absolute_difference_as_percent_of_the_mean_size": 130.2, "mean_absolute_difference_in_changes_between_members_as_percent_of_their_mean_size": 42.0}}}, {"quantity": "the adsorption energy, in eV", "methods_and_checks": ["Plane-wave PAW DFT on slabs in the DFT code, with no zero-point terms. A learned potential proposed the structures, r²SCAN+rVV10 converged them, and any other method is a single point on those. Where 17 saddles from the same search were set against experiments, mostly for small molecules on silicon and metals, r²SCAN+rVV10's energy from the gas was off by 0.38 eV on average (70% of their mean size), and too low in 16. Against seven measured activation energies of eliminations from silanes, halodisilanes and germanes in the gas, r²SCAN+rVV10 with zero-point terms was off by 0.18 eV on average (8%), and missed our mark on the changes between like reactions (0.28 eV off, or about 100% of their mean size). On those molecules ωB97M-V (7%) and CCSD(T) (5%) met our marks. The highest step of one atom's removal didn't predict the measured activation energies of eight whole etches of Si and SiO₂, and missed our mark. Three of those, all by halogens or their atoms, had a stage for which no path to a stable product was found, and the other five were off by 0.8 eV on average (about 80%). RPBE has no dispersion term, so can put a state that dispersion binds, as it does a large adsorbed molecule, far too high. The methods' agreement is therefore also counted without it. A value “on a cluster” is a hybrid's on the slab, corrected to the named method on a cluster that is cut from it, and so isn't independent of that hybrid's."], "members": [{"member": "H₂O", "note": "Its own record lists a doubt. Earlier steps left its group in a pit, and the value includes the relief of any strain there.", "r²SCAN+rVV10": -1.03, "CCSD(T) on a cluster": -0.93, "HSE06-D3(BJ)": -0.98, "rev-vdW-DF2": -0.98, "RPBE": -0.45, "ωB97M-V": -0.95}, {"member": "NH₃", "note": "Its own record lists a doubt. Earlier steps left its group in a pit, and the value includes the relief of any strain there.", "r²SCAN+rVV10": -1.0, "CCSD(T) on a cluster": -0.92, "HSE06-D3(BJ)": -0.99, "rev-vdW-DF2": -0.99, "RPBE": -0.45, "ωB97M-V": -0.92}, {"member": "none", "note": "Its own record lists a doubt. Earlier steps left its group in a pit, and the value includes the relief of any strain there.", "r²SCAN+rVV10": -0.47, "CCSD(T) on a cluster": -0.42, "HSE06-D3(BJ)": -0.42, "rev-vdW-DF2": -0.42, "RPBE": -0.16, "ωB97M-V": -0.43}], "agreement": {"margin": 0.03, "all methods but CCSD(T) on a cluster and RPBE": {"on_each_member's_sign": {"agree": 3, "disagree": 0}, "on_each_pair's_order": {"agree": 2, "disagree": 0, "too_close_to_tell": 1}}, "all methods": {"on_each_member's_sign": {"agree": 3, "disagree": 0}, "on_each_pair's_order": {"agree": 2, "disagree": 0, "too_close_to_tell": 1}}, "HSE06-D3(BJ) against r²SCAN+rVV10": {"on_each_member's_sign": {"agree": 3, "disagree": 0}, "on_each_pair's_order": {"agree": 2, "disagree": 0, "too_close_to_tell": 1}, "mean_difference": 0.0367, "mean_absolute_difference_as_percent_of_the_mean_size": 4.4, "mean_absolute_difference_in_changes_between_members_as_percent_of_their_mean_size": 7.1}, "rev-vdW-DF2 against r²SCAN+rVV10": {"on_each_member's_sign": {"agree": 3, "disagree": 0}, "on_each_pair's_order": {"agree": 2, "disagree": 0, "too_close_to_tell": 1}, "mean_difference": 0.0367, "mean_absolute_difference_as_percent_of_the_mean_size": 4.4, "mean_absolute_difference_in_changes_between_members_as_percent_of_their_mean_size": 7.1}, "ωB97M-V against r²SCAN+rVV10": {"on_each_member's_sign": {"agree": 3, "disagree": 0}, "on_each_pair's_order": {"agree": 2, "disagree": 0, "too_close_to_tell": 1}, "mean_difference": 0.0667, "mean_absolute_difference_as_percent_of_the_mean_size": 8.0, "mean_absolute_difference_in_changes_between_members_as_percent_of_their_mean_size": 7.1}, "CCSD(T) on a cluster against r²SCAN+rVV10": {"on_each_member's_sign": {"agree": 3, "disagree": 0}, "on_each_pair's_order": {"agree": 2, "disagree": 0, "too_close_to_tell": 1}, "mean_difference": 0.0767, "mean_absolute_difference_as_percent_of_the_mean_size": 9.2, "mean_absolute_difference_in_changes_between_members_as_percent_of_their_mean_size": 8.9}, "RPBE against r²SCAN+rVV10": {"on_each_member's_sign": {"agree": 3, "disagree": 0}, "on_each_pair's_order": {"agree": 2, "disagree": 0, "too_close_to_tell": 1}, "mean_difference": 0.48, "mean_absolute_difference_as_percent_of_the_mean_size": 57.6, "mean_absolute_difference_in_changes_between_members_as_percent_of_their_mean_size": 48.2}}}, {"quantity": "the reaction energy, in eV", "methods_and_checks": ["Plane-wave PAW DFT on slabs in the DFT code, with no zero-point terms. A learned potential proposed the structures, r²SCAN+rVV10 converged them, and any other method is a single point on those. Where 17 saddles from the same search were set against experiments, mostly for small molecules on silicon and metals, r²SCAN+rVV10's energy from the gas was off by 0.38 eV on average (70% of their mean size), and too low in 16. Against seven measured activation energies of eliminations from silanes, halodisilanes and germanes in the gas, r²SCAN+rVV10 with zero-point terms was off by 0.18 eV on average (8%), and missed our mark on the changes between like reactions (0.28 eV off, or about 100% of their mean size). On those molecules ωB97M-V (7%) and CCSD(T) (5%) met our marks. The highest step of one atom's removal didn't predict the measured activation energies of eight whole etches of Si and SiO₂, and missed our mark. Three of those, all by halogens or their atoms, had a stage for which no path to a stable product was found, and the other five were off by 0.8 eV on average (about 80%). RPBE has no dispersion term, so can put a state that dispersion binds, as it does a large adsorbed molecule, far too high. The methods' agreement is therefore also counted without it. A value “on a cluster” is a hybrid's on the slab, corrected to the named method on a cluster that is cut from it, and so isn't independent of that hybrid's. A relay comes back unchanged, so it can't change this energy. Any differences here only show which forms of the surface and the product each case's search found."], "members": [{"member": "H₂O", "note": "Its own record lists a doubt. Earlier steps left its group in a pit, and the value includes the relief of any strain there.", "r²SCAN+rVV10": -1.1, "CCSD(T) on a cluster": -1.1, "HSE06-D3(BJ)": -0.88, "rev-vdW-DF2": -0.99, "RPBE": -1.63, "ωB97M-V": -1.09}, {"member": "NH₃", "note": "Its own record lists a doubt. Earlier steps left its group in a pit, and the value includes the relief of any strain there.", "r²SCAN+rVV10": -1.1, "CCSD(T) on a cluster": -1.1, "HSE06-D3(BJ)": -0.88, "rev-vdW-DF2": -0.99, "RPBE": -1.63, "ωB97M-V": -1.09}, {"member": "none", "note": "Its own record lists a doubt. Earlier steps left its group in a pit, and the value includes the relief of any strain there.", "r²SCAN+rVV10": -1.1, "CCSD(T) on a cluster": -1.1, "HSE06-D3(BJ)": -0.88, "rev-vdW-DF2": -0.99, "RPBE": -1.63, "ωB97M-V": -1.09}], "agreement": {"margin": 0.03, "all methods but CCSD(T) on a cluster and RPBE": {"on_each_member's_sign": {"agree": 3, "disagree": 0}, "on_each_pair's_order": {"agree": 0, "disagree": 0, "too_close_to_tell": 3}}, "all methods": {"on_each_member's_sign": {"agree": 3, "disagree": 0}, "on_each_pair's_order": {"agree": 0, "disagree": 0, "too_close_to_tell": 3}}, "HSE06-D3(BJ) against r²SCAN+rVV10": {"on_each_member's_sign": {"agree": 3, "disagree": 0}, "on_each_pair's_order": {"agree": 0, "disagree": 0, "too_close_to_tell": 3}, "mean_difference": 0.22, "mean_absolute_difference_as_percent_of_the_mean_size": 20.0, "mean_absolute_difference_in_changes_between_members_as_percent_of_their_mean_size": null}, "rev-vdW-DF2 against r²SCAN+rVV10": {"on_each_member's_sign": {"agree": 3, "disagree": 0}, "on_each_pair's_order": {"agree": 0, "disagree": 0, "too_close_to_tell": 3}, "mean_difference": 0.11, "mean_absolute_difference_as_percent_of_the_mean_size": 10.0, "mean_absolute_difference_in_changes_between_members_as_percent_of_their_mean_size": null}, "ωB97M-V against r²SCAN+rVV10": {"on_each_member's_sign": {"agree": 3, "disagree": 0}, "on_each_pair's_order": {"agree": 0, "disagree": 0, "too_close_to_tell": 3}, "mean_difference": 0.01, "mean_absolute_difference_as_percent_of_the_mean_size": 0.9, "mean_absolute_difference_in_changes_between_members_as_percent_of_their_mean_size": null}, "CCSD(T) on a cluster against r²SCAN+rVV10": {"on_each_member's_sign": {"agree": 3, "disagree": 0}, "on_each_pair's_order": {"agree": 0, "disagree": 0, "too_close_to_tell": 3}, "mean_difference": 0.0, "mean_absolute_difference_as_percent_of_the_mean_size": 0.0, "mean_absolute_difference_in_changes_between_members_as_percent_of_their_mean_size": null}, "RPBE against r²SCAN+rVV10": {"on_each_member's_sign": {"agree": 3, "disagree": 0}, "on_each_pair's_order": {"agree": 0, "disagree": 0, "too_close_to_tell": 3}, "mean_difference": -0.53, "mean_absolute_difference_as_percent_of_the_mean_size": 48.2, "mean_absolute_difference_in_changes_between_members_as_percent_of_their_mean_size": null}}}]}